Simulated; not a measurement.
{"formula": "Ca3Pt2Ge2", "space_group": "Pbcm", "property": "orbital make-up of the electronic states", "method": {"name": "r²SCAN, with Löwdin's projections of the states", "program": "our DFT code", "known_error": "In our tests on 61 crystals, our DFT code and VASP agreed within 0.05 eV on a centre and 1 point on a share nine times in ten, but another choice of orbitals often changes a share by 10 to 60% of itself, and typically moves a centre by 0.1 eV, or by 0.3 for an early metal's d and 0.7 for a metal's p."}, "notes": ["Our DFT code projects the states on free atoms' orbitals, made orthogonal by Löwdin's method, and our own script averages over energy, so counts and shares are approximate.", "A shell's centre is the mean energy of the middle 80% of its filled states, over all its element's atoms, and its marks are the means around their 10% and 90% points. Its count includes its share of the bonds, so a formally empty shell has one too.", "Energies are from the Fermi level, and states are counted down to −12 eV, or −17 for Ge 4s and Ge 4p. A shell may have gaps between its marks, so its centre is a mean and needn't be a level. Weight in a distant band can pull a mark far out, and the centre too.", "Densities of states are of both spins, and are converged to about 5%, except beside narrow peaks and in dips. Those at the Fermi level are averaged over about 0.1 eV, so beside a steep edge they take in its tail.", "The rest of the states lies in shells that aren't named, such as most elements' outer s, or in no orbital, as between the atoms. Most metals' empty p shells aren't projected on, so their neighbours' counts and shares take in part of that weight.", "The empty d shell of Ca is projected on for the shares, and not for the counts.", "The d shell of Ca is wide enough to take in part of the neighbours' states, so its weight at the Fermi level can be too high.", "These states are calculated without spin–orbit coupling, which would split Pt 5d."], "values": {"filled_shells": {"Pt 5d": {"electrons_per_atom": 9.2, "centre_eV": -3.71, "lower_mark_eV": -5.1, "upper_mark_eV": -2.3}, "Ge 4s": {"electrons_per_atom": 1.6, "centre_eV": -8.83, "lower_mark_eV": -10.2, "upper_mark_eV": -3.5}, "Ge 4p": {"electrons_per_atom": 3.7, "centre_eV": -2.75, "lower_mark_eV": -5.4, "upper_mark_eV": -0.6}}, "states_at_the_fermi_level_per_eV_per_atom": 0.36, "mean_states_per_eV_per_atom_in_ranges_from_the_fermi_level": {"−1.5 to 0 eV": 0.39, "−0.3 to 0 eV": 0.34, "0 to 0.3 eV": 0.36, "0 to 1.5 eV": 0.51}, "shares_at_the_fermi_level_percent": {"Ge 4p": 35, "Ca 3d": 29, "Pt 5d": 19, "Ge 4s": 2, "the rest": 15}, "states_at_the_fermi_level_per_eV_per_atom_of_its_element": {"Ca 3d": 0.25, "Pt 5d": 0.24, "Ge 4s": 0.028, "Ge 4p": 0.45}}, "structure": {"cell": {"a": 5.619, "b": 8.152, "c": 13.397}, "sites": [["Ca", "4d", 0.1407, 0.2466, 0.25], ["Ca", "8e", 0.3646, 0.6144, 0.6038], ["Pt", "8e", 0.1261, 0.5309, 0.0896], ["Ge", "4c", 0.124, 0.25, 0], ["Ge", "4d", 0.3495, 0.5943, 0.25]], "relaxed_in": "r²SCAN", "starting_structure": "a calculated one from the Alexandria database"}, "ground_state": {"method": "r²SCAN", "program": "our DFT code", "energy_above_hull_meV_per_atom": 0, "magnetic_order": "none"}, "notes_on_the_results": {"notes": ["Within 1.5 eV of the Fermi level the density of states, per eV and atom and averaged over about 0.1 eV, is highest (0.63) at +0.80 eV. Within 1.5 eV of the Fermi level it is lowest (0.25) at −0.50 eV."]}, "run_times": {"this_property": ["Our DFT code, r²SCAN single point with density of states, 2 runs (28 atoms, 105 k-points, 480-point k-mesh for the density of states): 3.5 to 3.8 min each on 16 vCPUs (Intel Xeon).", "Of these, the runs added for the analysis of the shells (methods run: r²SCAN) used 55 vCPU-minutes.", "Of these, the runs added for the analysis of the Fermi level (methods run: r²SCAN) used 61 vCPU-minutes.", "A calculation may also rest on runs that weren't added for it."]}}